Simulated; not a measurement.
{"film": "Mo", "face": "Mo(110)", "precursor": "MoHCp(CO)3", "co_reactants": ["H2O"], "abbreviations": {"CpH": "cyclopentadiene, C5H6", "Cp": "cyclopentadienyl, C5H5"}, "about": "A calculated cycle of thermal atomic layer deposition (ALD), in growth on one face of the film itself, so it says nothing of nucleation on another material. Its values are calculated, and use a measurement only where they say so. The precursor and the process may never have been tried, and volatility wasn't calculated. * marks an adsorbed species, (g) a gas and (s) a solid. Formulas show which atoms are joined, and no multiple bonds.", "caveat": "In rev-vdW-DF2's tests of this slab with Cl, CO and an adatom, a finer k-mesh than the energies' moved an energy of adsorption by up to 0.03 eV (1.5%), a wider cell (where the site was the same) by 0.02 eV (0.8%), and more held layers by 0.02 eV (0.9%), where the percentages are of those energies' mean size. ", "series": ["Thermal ALD on Mo(110) with H2O, in which the metal's precursor changes", "Thermal ALD on Mo(110) from MoHCp(CO)3, in which the co-reactant changes", "Thermal ALD from MoHCp(CO)3 and H2O, in which the film or its face changes"], "conditions": "MoHCp(CO)3 at 10 Pa for 2 s, then H2O at 100 Pa for 10 s, each followed by 5 s in vacuum.", "method": {"slab": "The slab was cut from the crystal at rev-vdW-DF2's lattice (a = 3.149 Å), and is 6.7 Å thick, with its lowest 50% of atoms held.", "dft": "Plane-wave PAW DFT in our DFT code. Each adsorbed fragment and each step was calculated alone on a slab about 11 to 14 Å wide. Learned potentials proposed poses and paths, and rev-vdW-DF2 gave the structures and the adsorbates' harmonic vibrations. r²SCAN+rVV10, optB88-vdW and RPBE are single points on those. optB88-vdW is close kin to rev-vdW-DF2, so their agreement shows little. RPBE has no dispersion, and can leave a molecule unbound on those structures, which acts as a false barrier to its landing, so its kinetics means little for bulky precursors.", "network": "The steps were listed by rule: the loss of each ligand, the scissions of small fragments, chosen transfers of H and of ligands, and the ways to volatile products. A step outside that list may be faster. A metal complex or silane that any of our cycles doses is taken only in the pose in which it lands, even where a step makes it on the face. Some have a form that is lower by 0.2 to about 2 eV, so such a step can be far too slow. A larger ligand breaks down only by the one or two routes that a rough search with the learned potential PET-MAD found easiest, and takes H in one order. That choice matters: for one Ru precursor, adding other cycles' carbon fragments cut the growth 7 to 600 times, and the precursor's own deposition thousands of times.", "rates": "Harmonic transition-state theory, on the adsorbates' own modes less a saddle's lowest, with those under 50 cm⁻¹ raised to that, and ideal gases with their full entropy. There's no tunnelling, and equivalent paths count once. Diffusion and a molecule's landing in its adsorbed state are assumed to have no barrier. An atom joins or leaves a solid, with no barrier, as a bare adatom. On a flat face a lone one usually lies well above the solid, so the last ligand may leave more easily at a real step or island. A metal atom can also do so with one of the face's O, as at a kink, and in a further run with one halogen. Either can give etching, which may or may not be real. Where DFT's layers of a compound film's own elements, or of Al or Zn, gather into islands, atoms also pass straight between those and the solids, which can speed etching as well as growth, though a step's values are a lone adatom's. Other atoms first have to leave theirs.", "simulation": "Our own mean-field rate equations, with 15 sites a nm² and nothing fitted to measurements, ran from the clean face for up to 100 cycles. Residues can go on building up for thousands, so even a growth that isn't marked as still changing may later fall, or stop. By-products never return, one with a metal, Si or B but no C or H leaves no faster than its vapour pressure in that functional allows (where it isn't also a reactant, and the calculated solids and 100 Pa of O2 can make it up; RPBE's is often many powers of ten above the others', and can give false etching), and the face keeps its structure. In a cycle, residues stay on top and block the face, and a solid that their chemical potentials favour is only noted. The precursor was also run by itself, on the steps that all its cycles on this face share, and once more with its metal's carbides, nitrides, oxides and phosphides free to grow and one atomic layer of the film within reach. Any carbon of its own can also become graphite, with no barrier, in a third such run, and in no other. In those three its own O, and its N except on a nitride, are crowded as its other fragments are. No other solid has a surface of its own, so the model can miss the growth of an oxide that ends a real window. The cycles ended sooner only where they repeated exactly, or were very slow to integrate. Any others are marked as still changing if their deposit varied by over 5% plus 0.005 atoms a nm² in the last 30, unless they swing. A swing's mean can depend on the time steps. Bare foreign adatoms that are under 1e-20 a site name no solid, unless the face also holds islands of them, or bare carbon chains.", "crowding": "A fragment's binding weakens as in DFT's layers of it, or of one with the same two or more atoms other than H, and steeply beyond the densest, which a small cell can make too sharp for a large ligand. Any other, and NH3, is raised by the layer's spreading pressure times its van der Waals footprint, and if it's volatile by at most its binding. Any attraction in DFT's layers is left out, unless single atoms gather into islands. A gas with a calculated vapour pressure counts as volatile above 1e-4 Pa, a sharp switch that can itself start or stop the growth. Only this cycle's own layers lend their curves, so another cycle on this face may crowd the same fragment differently. A molecule that may lie on top of the layer takes almost no room, so one that evaporates slowly can pile up past a layer. A metal complex's saddle is raised as its reactants are, and any other by the mean of its two sides. There are no hydrogen bonds between unlike species, so NH3 and H2O are hindered too much. In 5678 of our rev-vdW-DF2 calculations of a fragment or a saddle in a layer of another, made after this rule was chosen, the mean rise was 0.52 eV, and 0.80 eV by this rule, whose mean error was 0.50 eV (77% of the rises' mean size). 40% of those layers were of O, CO, Cl or F, and 75% on pure metals. A full layer can jam, since a step's products need their whole size in it, which can give a false lack of growth. Growth can be very sensitive to those sizes: making one residue 7% smaller cut one cycle's a hundredfold, and giving fragments that differ only in H their own sizes, in place of one, moved some onsets by over 200 K, in several functionals alike. The model also assumes that H crowds only H, that bare metal atoms crowd only each other, that a co-reactant's own O, N, halogen, Si, B, Al or Zn species crowd only each other (but for O beside a halide or oxide precursor), and that all the rest crowd each other. In DFT's layers those groups do crowd each other. The assumption stands in for a real layer's defects and for reactions on top of it, so the groups' amounts can add up to more than a real face holds. One further run has a single group. Where a layer was calculated in two cells, and its lone fragment binds more strongly in the wider one than in the narrower, that gain is left out, as is any smaller repulsion."}, "checks_against_measurements": ["This model missed our pass mark against published processes (70% of each outcome right, and temperatures within 50 K, better than guessing their median and 75% in order). So did an earlier version, whose cases guided its changes. It ran at its own doses, on flat faces, and is fitted to no case, but wasn't built blind to any. Growth counted, self-limited or not, at any temperature that the paper tried, unless one foreign solid stayed favoured. The figures are rev-vdW-DF2's. Its new cases are too few for a pass. Of 6 processes that grew the metal, it grew it in 3, but all of those are just old cases with one more dose. In 6 that grew an oxide or a nitride, it grew no metal, but nothing else either. For 7 precursors, its temperatures of decomposition were a mean 219 K from the published ones (42% of the absolute temperature; +162 K with its sign), or 120 K (23%; +40 K) if their carbon can become graphite, against 85 K for guessing their median. Many of the published ones are only upper bounds, and one is disputed. On the old cases, which are no test of the changes, it grew the metal in 19 of the 24 that did (RPBE in 4, and rev-vdW-DF2 in 2 if every adsorbate crowds every other), and wrongly in 3 of the 11 that didn't. It was off by 78 K (16%; +58 K) in 18 lowest reported temperatures of growth, against 47 K for guessing, and by 267 K (50%; +255 K) in 8 of decomposition, or 126 K (24%; +37 K) with graphite, against 86 K. Temperatures outside 50 to 650 °C count as those ends, and without graphite 9 of the 15 precursors didn't decompose below 650 °C. Most of the processes that grew the metal burn the ligands of Ru, Rh or Ir, and none confirms the model's growth from a chloride, or of a silicide or an aluminide.", "Against the tabulated enthalpies of 26 whole reactions of 12 precursors (halides, carbonyls and RuO₄), for each molecule of precursor, the mean absolute error was 1.57 eV (47% of the mean size) in rev-vdW-DF2, 1.59 (47%) in r²SCAN+rVV10, 1.94 (57%) in optB88-vdW and 1.76 (52%) in RPBE. Every one was too far uphill in every method, so the methods' spread doesn't show this error. VASP repeated three of them in all but RPBE, and was a further 0.05 to 0.36 eV uphill (2% to 13% of the error). In rev-vdW-DF2, 93 differences between them of over 0.3 eV (5.1 on average) were 15% off, and 95% had the right sign. So rev-vdW-DF2 missed our pass mark (0.5 eV and 15%). For 3 that burn two precursors' ligands, the mean absolute error was 5.53 eV (8.9% of the mean size) in rev-vdW-DF2, 4.46 (7.1%) in r²SCAN+rVV10, 5.67 (9.1%) in optB88-vdW and 4.88 (7.8%) in RPBE. So rev-vdW-DF2 missed our pass mark (the same).", "Against 15 barriers of small molecules on Ru, Rh, Ir and NiAl, derived from measurements (three are those of functionals that match molecular beams, one of them RPBE), the mean absolute error was 0.41 eV (46% of the mean size) in rev-vdW-DF2, 0.50 (55%) in r²SCAN+rVV10, 0.35 (39%) in optB88-vdW and 0.16 (18%) in RPBE. On average rev-vdW-DF2 put the 7 from the gas 0.56 eV (77%) too low, the 5 splittings on the surface 0.29 eV (31%) too low and the 3 recombinations 0.28 eV (22%) too high. In rev-vdW-DF2, 29 differences between them of over 0.2 eV (0.87 on average) were 58% off, and 86% had the right sign. So rev-vdW-DF2 missed our pass mark (0.2 eV and 25%, with differences under 50% off and 85% right in sign). RPBE met it. Trends between faces are barely tested. No measured case had a halogen, a precursor or a large ligand, or was on Mo or a silicide.", "Against 9 binding energies of H, O and small molecules on Ru, Rh and Ir, derived from measurements, the mean absolute error was 0.33 eV (29% of the mean size) in rev-vdW-DF2, 0.49 (43%) in r²SCAN+rVV10, 0.33 (29%) in optB88-vdW and 0.29 (25%) in RPBE. In rev-vdW-DF2, all of them were too strong. RPBE's error is mostly that of NH₃ and two alkanes, which it binds too weakly or not at all. In rev-vdW-DF2, 7 differences between them of over 0.2 eV (0.61 on average) were 25% off, and 100% had the right sign. So rev-vdW-DF2 missed our pass mark (0.2 eV and 25%, with differences under 50% off and 85% right in sign). Trends between faces are barely tested. No measured case had a halogen, a precursor or a large ligand, or was on Mo or a compound."], "this_network": {"fragments": 77, "steps": {"with a saddle": 112, "with no saddle on their lowest proposed path": 1, "with an estimated top": 6, "dropped, since a fragment of theirs falls apart by itself": 1}, "layers": 12}, "how_steps_are_given": "Each functional's list is the reaction energy and the barrier (electronic, in eV), and log10 of the rate constant per second at 200, 300 and 400 °C. All are for the bare face, and count from reactants that lie apart, so crowding changes them. A rate is the constant times each reactant's coverage, and a landing's is for one site at its dose's pressure. The bonds and the prefactor are rev-vdW-DF2's, and the prefactor goes with the electronic barrier at 300 °C. The lists of fastest steps rank only scissions, chosen transfers and desorption, and not additions or most other reverse steps, which may be faster.", "cycle": {"simulation": "rev-vdW-DF2's at 375 °C", "outcome": "self-limited growth, with solid MoC favoured", "its last cycle's balance for each Mo atom, to two figures, without traces but with side reactions, which an endless supply of gas can make huge": "MoHCp(CO)3(g) + 3.7 H2O(g) → Mo(s) + 0.28 CpH(g) + 0.12 CO2(g) + 6.5 CO(g) + 5.9 H2(g)", "route": "One closed route along that cycle's net flows, for one unit of Mo. Others run beside it, so its net reaction needn't be the balance.", "net": {"reaction": "MoHCp(CO)3(g) + 5 H2O(g) → Mo(s) + 8 CO(g) + 8 H2(g)", "electronic energy, and free energy at 200, 300 and 400 °C with each gas at 1 bar, in eV": {"rev-vdW-DF2": [10.63, 2.43, 1.09, -0.26], "r²SCAN+rVV10": [11.66, 3.46, 2.12, 0.77], "optB88-vdW": [10.0, 1.8, 0.46, -0.89], "RPBE": [9.56, 1.36, 0.02, -1.33]}, "agreement": "The functionals agree on the sign at 300 °C, where they differ by up to 2.10 eV, or 228% of its mean size.", "by_other_methods": {"about": "Enthalpy at 298 K, partly from measurement. The gases and the solid's free atoms are in each method, in Gaussians, with rev-vdW-DF2's vibrations. The atoms condense by their elements' measured enthalpies of sublimation (CRC Handbook, 2000), and a compound forms from its elements in rev-vdW-DF2. It has no spin–orbit coupling, whose lowering of a heavy atom would put deposition further downhill. No rate or simulation uses it. Against the tabulated enthalpies of 12 reductions of gaseous halides and oxides by H₂, the mean absolute error was 0.46 eV (20% of the mean size) in ωB97M-V, 0.55 (23%) in ωB97M(2) and 0.35 (15%) in CCSD(T). So ωB97M-V missed our pass mark (0.5 eV and 15%). On the 26 reactions by which the slabs' methods were checked, the mean absolute error was 0.72 eV (21% of the mean size) in ωB97M-V, 0.85 (25%) in ωB97M(2) and 0.32 (9.4%) in CCSD(T). On the 3 that burn ligands, the mean absolute error was 1.68 eV (2.7% of the mean size) in ωB97M-V, 1.68 (2.7%) in ωB97M(2) and 0.32 (2.1%) in CCSD(T) (on the 1 that gave a value). No scored case had Rh or Ir.", "enthalpy_at_25_°C_eV": {"CCSD(T)": 6.71, "ωB97M-V": 6.63, "ωB97M(2)": 7.16}}}, "doses": [{"dose": "MoHCp(CO)3", "sum": "MoHCp(CO)3(g) → Mo(s) + 3 CO(g) + 3 H2(g) + 5/2 C2*", "steps": [{"step": "MoHCp(CO)3(g) → MoHCp(CO)3*", "rev-vdW-DF2": [-5.47, 0.0, 3.7, 3.7, 3.6], "r²SCAN+rVV10": [-5.98, 0.0, 3.7, 3.7, 3.6], "optB88-vdW": [-5.23, 0.0, 3.7, 3.7, 3.6], "RPBE": [-2.89, 0.0, 3.7, 3.7, 3.6]}, {"step": "MoHCp(CO)3* → MoCp(CO)3* + H*, with no saddle by assumption", "note": "Many starts of MoHCp(CO)3* fell apart as they relaxed on the learned potential PET-MAD, so the simulation lets it split and rejoin with no saddle, beside any path that has one. DFT didn't test that.", "reaction_energy_eV": {"rev-vdW-DF2": -1.09, "r²SCAN+rVV10": -1.2, "optB88-vdW": -1.07, "RPBE": -1.14}}, {"step": "MoCp(CO)3* → MoCp(CO)2* + CO*", "rev-vdW-DF2": [0.14, 0.48, 8.3, 9.2, 9.8], "r²SCAN+rVV10": [0.05, 0.49, 8.3, 9.2, 9.8], "optB88-vdW": [0.1, 0.46, 8.5, 9.4, 10.0], "RPBE": [0.01, 0.44, 8.8, 9.6, 10.2], "bonds_at_the_saddle": "Mo–C 2.69 Å", "log10_prefactor": 13.4}, {"step": "CO* → CO(g)", "times": "3", "rev-vdW-DF2": [1.97, 1.97, -4.7, -1.1, 1.4], "r²SCAN+rVV10": [2.17, 2.17, -6.7, -2.8, -0.1], "optB88-vdW": [1.91, 1.91, -4.0, -0.5, 1.8], "RPBE": [1.45, 1.45, 0.9, 3.5, 5.3], "log10_prefactor": 16.2}, {"step": "MoCp(CO)2* + H* → MoHCp(CO)2*", "rev-vdW-DF2": [0.35, 0.41, 8.5, 9.3, 9.9], "r²SCAN+rVV10": [0.42, 0.51, 7.5, 8.4, 9.1], "optB88-vdW": [0.37, 0.43, 8.3, 9.2, 9.7], "RPBE": [0.36, 0.36, 8.5, 9.3, 9.9], "bonds_at_the_saddle": "Mo–H 2.29 Å", "log10_prefactor": 12.9}, {"step": "MoHCp(CO)2* → MoHCp(CO)* + CO*", "rev-vdW-DF2": [0.32, 0.45, 8.3, 9.2, 9.7], "r²SCAN+rVV10": [0.26, 0.45, 8.3, 9.2, 9.8], "optB88-vdW": [0.24, 0.41, 8.7, 9.5, 10.0], "RPBE": [0.06, 0.41, 8.8, 9.5, 10.1], "bonds_at_the_saddle": "Mo–C 2.60 Å", "log10_prefactor": 13.1}, {"step": "MoHCp(CO)* → MoH(Cp)* + CO*", "note": "Its top isn't a converged saddle, but is held where a learned potential's was. In DFT further bonds parted beyond its top.", "rev-vdW-DF2": [0.61, 0.95, 3.4, 5.2, 6.4], "r²SCAN+rVV10": [0.66, 0.96, 3.2, 5.0, 6.3], "optB88-vdW": [0.7, 0.91, 3.9, 5.6, 6.7], "RPBE": [1.02, 1.02, 3.6, 5.4, 6.6], "log10_prefactor": 13.5}, {"step": "MoH(Cp)* → Mo(Cp)* + H*", "rev-vdW-DF2": [0.06, 0.33, 9.8, 10.4, 10.8], "r²SCAN+rVV10": [0.04, 0.34, 9.7, 10.3, 10.7], "optB88-vdW": [0.07, 0.36, 9.4, 10.1, 10.5], "RPBE": [0.06, 0.35, 9.6, 10.2, 10.6], "bonds_at_the_saddle": "Mo–H 2.90 Å", "log10_prefactor": 13.3}, {"step": "Mo(Cp)* → Mo* + (Cp)*", "rev-vdW-DF2": [-0.03, 0.15, 11.0, 11.3, 11.5], "r²SCAN+rVV10": [-0.05, 0.18, 10.7, 11.1, 11.3], "optB88-vdW": [-0.07, 0.11, 11.4, 11.7, 11.9], "RPBE": [-0.12, 0.11, 11.4, 11.6, 11.8], "bonds_at_the_saddle": "Mo–C 3.27 Å", "log10_prefactor": 12.6}, {"step": "(Cp)* → CHCHCHCHCH*", "rev-vdW-DF2": [-0.53, 0.63, 6.7, 7.8, 8.6], "r²SCAN+rVV10": [-0.61, 0.65, 6.6, 7.7, 8.5], "optB88-vdW": [-0.52, 0.66, 6.4, 7.6, 8.4], "RPBE": [-0.46, 0.69, 6.2, 7.4, 8.2], "bonds_at_the_saddle": "C–C 2.00 Å", "log10_prefactor": 13.4}, {"step": "CHCHCHCHCH* → CHCHCCHCH* + H*", "rev-vdW-DF2": [-0.44, 0.43, 10.5, 11.0, 11.4], "r²SCAN+rVV10": [-0.53, 0.4, 10.7, 11.2, 11.6], "optB88-vdW": [-0.42, 0.48, 9.9, 10.5, 11.0], "RPBE": [-0.38, 0.49, 9.8, 10.5, 10.9], "bonds_at_the_saddle": "C–H 1.54 Å", "log10_prefactor": 14.8}, {"step": "CHCHCCHCH* → CHCHC* + C2H2*", "rev-vdW-DF2": [-0.74, 0.59, 7.0, 8.1, 8.9], "r²SCAN+rVV10": [-0.89, 0.61, 6.8, 7.9, 8.7], "optB88-vdW": [-0.68, 0.65, 6.4, 7.6, 8.4], "RPBE": [-0.75, 0.61, 6.9, 8.0, 8.8], "bonds_at_the_saddle": "C–C 1.98 Å", "log10_prefactor": 13.3}, {"step": "CHCHC* → CHC* + CH*", "rev-vdW-DF2": [-0.91, 0.38, 9.2, 9.9, 10.3], "r²SCAN+rVV10": [-1.03, 0.37, 9.4, 10.0, 10.4], "optB88-vdW": [-0.91, 0.4, 9.0, 9.7, 10.2], "RPBE": [-0.94, 0.39, 9.2, 9.8, 10.3], "bonds_at_the_saddle": "C–C 1.86 Å", "log10_prefactor": 13.2}, {"step": "C2H2* → CHC* + H*", "rev-vdW-DF2": [-0.03, 1.07, 3.5, 5.3, 6.5], "r²SCAN+rVV10": [-0.08, 1.12, 3.0, 4.8, 6.1], "optB88-vdW": [-0.01, 1.1, 3.2, 5.0, 6.3], "RPBE": [0.01, 1.12, 3.0, 4.9, 6.2], "bonds_at_the_saddle": "C–H 1.69 Å", "log10_prefactor": 14.7}, {"step": "CHC* → C2* + H*", "times": "2", "rev-vdW-DF2": [-0.15, 1.0, 3.8, 5.5, 6.6], "r²SCAN+rVV10": [-0.21, 1.02, 3.6, 5.3, 6.5], "optB88-vdW": [-0.14, 1.05, 3.3, 5.1, 6.3], "RPBE": [-0.1, 1.05, 3.3, 5.0, 6.3], "bonds_at_the_saddle": "C–H 1.39 Å", "log10_prefactor": 14.3}, {"step": "CH* → C* + H*", "rev-vdW-DF2": [-0.01, 1.11, 2.3, 4.2, 5.5], "r²SCAN+rVV10": [-0.03, 1.18, 1.5, 3.5, 4.9], "optB88-vdW": [0.04, 1.17, 1.6, 3.6, 5.0], "RPBE": [0.16, 1.24, 0.9, 3.0, 4.5], "bonds_at_the_saddle": "C–H 1.53 Å", "log10_prefactor": 13.9}, {"step": "2 C* → C2*", "times": "1/2", "rev-vdW-DF2": [-0.13, 1.65, -4.3, -1.3, 0.9], "r²SCAN+rVV10": [-0.1, 1.72, -5.0, -1.9, 0.4], "optB88-vdW": [-0.21, 1.57, -3.5, -0.6, 1.4], "RPBE": [-0.35, 1.39, -1.5, 1.1, 2.8], "bonds_at_the_saddle": "C–C 2.06 Å", "log10_prefactor": 13.2}, {"step": "2 H* → H2*, with no saddle by assumption", "times": "3", "note": "Many starts of H2* fell apart as they relaxed on the learned potential PET-MAD, so the simulation lets it split and rejoin with no saddle, beside any path that has one. DFT didn't test that.", "reaction_energy_eV": {"rev-vdW-DF2": 1.01, "r²SCAN+rVV10": 1.13, "optB88-vdW": 0.99, "RPBE": 0.95}}, {"step": "H2* → H2(g)", "times": "3", "rev-vdW-DF2": [0.4, 0.4, 10.5, 11.1, 11.6], "r²SCAN+rVV10": [0.49, 0.49, 9.5, 10.3, 10.9], "optB88-vdW": [0.35, 0.35, 11.0, 11.6, 11.9], "RPBE": [0.21, 0.21, 12.6, 12.8, 13.0], "log10_prefactor": 14.7}, {"step": "Mo* → Mo(s)", "reaction_energy_eV": {"rev-vdW-DF2": -1.12, "r²SCAN+rVV10": -1.18, "optB88-vdW": -1.03, "RPBE": -0.99}}]}, {"dose": "H2O", "sum": "5 H2O(g) + 5/2 C2* → 5 CO(g) + 5 H2(g)", "steps": [{"step": "H2O(g) → H2O*", "times": "5", "rev-vdW-DF2": [-0.68, 0.0, 5.3, 5.2, 5.2], "r²SCAN+rVV10": [-0.79, 0.0, 5.3, 5.2, 5.2], "optB88-vdW": [-0.69, 0.0, 5.3, 5.2, 5.2], "RPBE": [-0.29, 0.0, 5.3, 5.2, 5.2]}, {"step": "H2O* → OH* + H*", "times": "5", "rev-vdW-DF2": [-1.43, 0.37, 9.9, 10.3, 10.5], "r²SCAN+rVV10": [-1.58, 0.37, 9.9, 10.3, 10.5], "optB88-vdW": [-1.45, 0.4, 9.5, 10.0, 10.3], "RPBE": [-1.17, 0.54, 8.1, 8.8, 9.3], "bonds_at_the_saddle": "O–H 1.19 Å", "log10_prefactor": 13.5}, {"step": "OH* → H* + O*", "times": "5", "rev-vdW-DF2": [-1.12, 0.65, 8.0, 8.9, 9.6], "r²SCAN+rVV10": [-1.17, 0.69, 7.6, 8.6, 9.3], "optB88-vdW": [-1.12, 0.7, 7.4, 8.5, 9.2], "RPBE": [-1.11, 0.64, 8.1, 9.0, 9.7], "bonds_at_the_saddle": "O–H 1.16 Å", "log10_prefactor": 14.6}, {"step": "C2* + O* → CCO*", "times": "5/2", "rev-vdW-DF2": [2.17, 2.7, -15.2, -10.2, -6.7], "r²SCAN+rVV10": [2.36, 2.87, -17.0, -11.7, -8.0], "optB88-vdW": [2.22, 2.74, -15.7, -10.6, -7.0], "RPBE": [1.98, 2.7, -15.2, -10.2, -6.7], "bonds_at_the_saddle": "C–O 1.58 Å", "log10_prefactor": 13.5}, {"step": "CCO* → CO* + C*", "times": "5/2", "rev-vdW-DF2": [-0.3, 0.84, 4.9, 6.4, 7.5], "r²SCAN+rVV10": [-0.37, 0.89, 4.4, 6.1, 7.2], "optB88-vdW": [-0.3, 0.79, 5.4, 6.9, 7.9], "RPBE": [-0.23, 0.64, 7.0, 8.2, 9.1], "bonds_at_the_saddle": "C–C 1.78 Å", "log10_prefactor": 13.9}, {"step": "C* + O* → CO*", "times": "5/2", "rev-vdW-DF2": [1.73, 2.56, -13.8, -9.0, -5.7], "r²SCAN+rVV10": [1.88, 2.79, -16.1, -11.0, -7.4], "optB88-vdW": [1.71, 2.54, -13.5, -8.8, -5.5], "RPBE": [1.4, 2.42, -12.3, -7.8, -4.7], "bonds_at_the_saddle": "C–O 1.88 Å", "log10_prefactor": 13.5}, {"step": "CO* → CO(g)", "times": "5", "values": "as above"}, {"step": "2 H* → H2*, with no saddle by assumption", "times": "5", "values": "as above"}, {"step": "H2* → H2(g)", "times": "5", "values": "as above"}]}]}, "competing_reactions": {"fastest_steps_of_each_reactant_and_ligand": {"MoHCp(CO)3*": [{"step": "MoHCp(CO)3* → MoCp(CO)3* + H*", "rev-vdW-DF2": [-1.09, 0.01, 13.0, 13.1, 13.1], "r²SCAN+rVV10": [-1.2, 0.01, 13.0, 13.1, 13.1], "optB88-vdW": [-1.07, 0.01, 13.0, 13.1, 13.1], "RPBE": [-1.14, 0.01, 13.0, 13.1, 13.1], "bonds_at_the_saddle": "Mo–H 2.08 Å", "log10_prefactor": 13.1}, {"step": "MoHCp(CO)3* → MoHCp(CO)2* + CO*", "rev-vdW-DF2": [-0.61, 0.03, 12.3, 12.3, 12.4], "r²SCAN+rVV10": [-0.73, 0.01, 12.5, 12.5, 12.5], "optB88-vdW": [-0.61, 0.02, 12.4, 12.5, 12.5], "RPBE": [-0.77, 0.01, 12.5, 12.5, 12.5], "bonds_at_the_saddle": "Mo–C 2.45 Å", "log10_prefactor": 12.6}, {"step": "MoHCp(CO)3* → MoH(cyclo[CCHCHCHCH])(CO)3* + H*", "rev-vdW-DF2": [-0.04, 1.72, -2.4, 0.5, 2.5], "r²SCAN+rVV10": [-0.1, 1.82, -3.5, -0.4, 1.8], "optB88-vdW": [0.06, 1.82, -3.4, -0.3, 1.8], "RPBE": [0.2, 2.03, -5.7, -2.2, 0.2], "bonds_at_the_saddle": "C–H 1.54 Å", "log10_prefactor": 15.6}, {"step": "MoHCp(CO)3* → MoHCp(CO)3(g)", "rev-vdW-DF2": [5.47, 5.47, -38.0, -27.7, -20.6], "r²SCAN+rVV10": [5.98, 5.98, -43.4, -32.2, -24.4], "optB88-vdW": [5.23, 5.23, -35.4, -25.6, -18.8], "RPBE": [2.89, 2.89, -10.5, -5.0, -1.2], "log10_prefactor": 20.4}], "H2O*": [{"step": "H2O* + O* → 2 OH*", "rev-vdW-DF2": [-0.32, 0.23, 10.3, 10.5, 10.6], "r²SCAN+rVV10": [-0.41, 0.2, 10.6, 10.8, 10.9], "optB88-vdW": [-0.34, 0.25, 10.1, 10.3, 10.5], "RPBE": [-0.06, 0.45, 7.9, 8.5, 9.0], "bonds_at_the_saddle": "O–H 1.19 Å, H–O 1.23 Å", "log10_prefactor": 12.5}, {"step": "H2O* → OH* + H*", "values": "as above"}, {"step": "H2O* → H2O(g)", "rev-vdW-DF2": [0.68, 0.68, 8.4, 9.4, 10.2], "r²SCAN+rVV10": [0.79, 0.79, 7.2, 8.5, 9.3], "optB88-vdW": [0.69, 0.69, 8.3, 9.4, 10.1], "RPBE": [0.29, 0.29, 12.5, 12.9, 13.1], "log10_prefactor": 15.4}], "(Cp)*": [{"step": "(Cp)* → CHCHCHCHCH*", "values": "as above"}, {"step": "(Cp)* → cyclo[CCHCHCHCH]* + H*", "rev-vdW-DF2": [-0.31, 0.75, 6.2, 7.3, 8.2], "r²SCAN+rVV10": [-0.41, 0.75, 6.2, 7.4, 8.2], "optB88-vdW": [-0.29, 0.8, 5.7, 6.9, 7.8], "RPBE": [-0.27, 0.78, 5.9, 7.1, 8.0], "bonds_at_the_saddle": "C–H 1.51 Å", "log10_prefactor": 14.0}], "CO*": [{"step": "CO* → C* + O*", "rev-vdW-DF2": [-1.73, 0.83, 3.9, 5.4, 6.4], "r²SCAN+rVV10": [-1.88, 0.9, 3.1, 4.7, 5.8], "optB88-vdW": [-1.71, 0.82, 4.0, 5.4, 6.4], "RPBE": [-1.4, 1.03, 1.8, 3.6, 4.9], "bonds_at_the_saddle": "C–O 1.88 Å", "log10_prefactor": 12.7}, {"step": "CO* → CO(g)", "values": "as above"}]}, "the_precursor_alone": {"about": "One dose and purge of the precursor on the clean face at 400 °C, in rev-vdW-DF2's simulation.", "gases_given_off_less_taken_up_per_nm2": {"CO(g)": 8.3, "H2(g)": 7.2, "MoHCp(CO)3(g)": -3.1, "CpH(g)": 0.72, "C2H2(g)": 0.03}, "left_on_each_nm2": {"C2*": 6.2, "O*": 1.1, "C*": 0.82}, "one_of_its_routes": "MoHCp(CO)3(g) → Mo(s) + CpH(g) + 3 CO(g)", "steps": [{"step": "MoHCp(CO)3(g) → MoHCp(CO)3*", "values": "as above"}, {"step": "MoHCp(CO)3* → MoCp(CO)3* + H*, with no saddle by assumption", "values": "as above"}, {"step": "MoCp(CO)3* → MoCp(CO)2* + CO*", "values": "as above"}, {"step": "MoCp(CO)2* + H* → MoHCp(CO)2*", "values": "as above"}, {"step": "MoHCp(CO)2* → MoHCp(CO)* + CO*", "values": "as above"}, {"step": "MoHCp(CO)* → MoH(Cp)* + CO*", "values": "as above"}, {"step": "MoH(Cp)* → Mo(Cp)* + H*", "values": "as above"}, {"step": "Mo(Cp)* → Mo* + (Cp)*", "values": "as above"}, {"step": "(Cp)* + H* → CpH*", "rev-vdW-DF2": [0.68, 0.93, 3.5, 5.2, 6.4], "r²SCAN+rVV10": [0.73, 0.98, 2.9, 4.7, 6.0], "optB88-vdW": [0.66, 0.98, 3.0, 4.7, 6.0], "RPBE": [0.63, 0.95, 3.3, 5.0, 6.2], "bonds_at_the_saddle": "C–H 1.48 Å", "log10_prefactor": 13.3}, {"step": "CpH* → CpH(g)", "rev-vdW-DF2": [2.52, 2.52, -8.9, -4.2, -0.9], "r²SCAN+rVV10": [2.81, 2.81, -12.0, -6.7, -3.1], "optB88-vdW": [2.36, 2.36, -7.2, -2.8, 0.3], "RPBE": [1.12, 1.12, 6.1, 8.1, 9.6], "log10_prefactor": 18.0}, {"step": "CO* → CO(g)", "times": "3", "values": "as above"}, {"step": "Mo* → Mo(s)", "values": "as above"}]}, "by_thermodynamics": {"about": "Each reactant's most favourable overall reaction by itself or with the film, whatever its rate, among the calculated solids and this network's gases, by rev-vdW-DF2's free energy at 300 °C.", "MoHCp(CO)3": {"reaction": "33/2 Mo(s) + MoHCp(CO)3(g) → 8 Mo2C(s) + 3/2 MoO2(s) + 3 H2(g)", "electronic energy, and free energy at 200, 300 and 400 °C with each gas at 1 bar, in eV": {"rev-vdW-DF2": [-9.75, -10.88, -10.96, -11.05], "r²SCAN+rVV10": [-9.44, -10.58, -10.65, -10.75], "optB88-vdW": [-9.63, -10.77, -10.84, -10.93], "RPBE": [-5.79, -6.93, -7.0, -7.09]}, "agreement": "The functionals agree on the sign at 300 °C, where they differ by up to 3.96 eV, or 40% of its mean size."}, "H2O": {"reaction": "1/2 Mo(s) + H2O(g) → 1/2 MoO2(s) + H2(g)", "electronic energy, and free energy at 200, 300 and 400 °C with each gas at 1 bar, in eV": {"rev-vdW-DF2": [-0.71, -0.67, -0.63, -0.59], "r²SCAN+rVV10": [-0.76, -0.72, -0.67, -0.63], "optB88-vdW": [-0.9, -0.86, -0.81, -0.77], "RPBE": [-0.23, -0.19, -0.15, -0.11]}, "agreement": "The functionals agree on the sign at 300 °C, where they differ by up to 0.66 eV, or 117% of its mean size."}}, "decomposition_in_the_gas": {"method": "Single points in Gaussian bases in our DFT code, on PBE0-D3(BJ) structures, for the single steps that a search with the learned potential OrbMol-v2 found likeliest. Saddles have transition-state theory's rates, and bonds that break without one a ceiling, from rejoining at every collision. The rates are for 10 Pa of the vapour in 100 Pa of N2, and are forward ones alone, so less is lost where the products rejoin. Surfaces, chains and routes of several steps aren't counted, and can be far faster. Against 5 measured rates of silanes' and aluminium alkyls' eliminations at high pressure, the rates were off by a mean factor of 18.1 in ωB97M-V, 19.8 in PBE0-D3(BJ) and 86.0 in r²SCAN-D4. As free-energy barriers, in ωB97M-V, 8 differences between them of over 0.2 eV (0.68 on average) were 29% off, and 100% had the right sign. So ωB97M-V missed our pass mark (tenfold, with differences under 50% off and 85% right in sign). No transition metal's rate was checked, nor the slowing at low pressure. These rates aren't in the simulation.", "MoHCp(CO)3": {"fastest_at_400_°C": "MoHCp(CO)3 → MoHCp(CO)2 + CO", "log10 of a ceiling on the calculated channels' forward rate per second at 200, 300 and 400 °C": {"ωB97M-V": [-4.3, -0.5, 2.2], "PBE0-D3(BJ)": [-7.6, -3.2, -0.1], "r²SCAN-D4": [-8.1, -3.6, -0.4], "ωB97M(2)": [-6.0, -1.8, 1.1], "CCSD(T)": [-5.2, -1.2, 1.6]}}, "H2O": {"fastest_at_400_°C": "H2O → OH + H", "log10 of a ceiling on the calculated channels' forward rate per second at 200, 300 and 400 °C": {"ωB97M-V": [-45.4, -36.0, -29.4], "PBE0-D3(BJ)": [-44.1, -35.0, -28.5], "r²SCAN-D4": [-44.1, -34.9, -28.5], "ωB97M(2)": [-45.7, -36.3, -29.6], "CCSD(T)": [-45.7, -36.3, -29.6]}}}}, "simulated_growth": {"about": "Simulated every 25 °C. Growth is the metal's atoms a nm² in the last cycle, and counts from 0.15. It's unlimited, as in chemical vapour deposition, if it's over 30 or if a dose of the precursor by itself still deposits over a quarter as much after 200 to 1,900 s of it, on the shared steps, which lack any traps or routes that this cycle's add. That deposit may then still be changing, by tenfold or more. What one reactant deposits otherwise is named at about that share, and etching is a net loss of the metal. Such rates assume an endless supply of gas. Self-limited growth needn't be saturated, since the cycle may clear the residues that stop a reactant by itself. A window is where growth is self-limited, the metal's share of the deposit is within 9 at.% of the film's, the precursor doesn't go on depositing with its residues, and no foreign solid is named. One is named only if it's favoured at the end of every dose (in unlimited growth, of the precursor's), among the elements and the incomplete set of compounds, nearly all binary, that were calculated. The face also has to hold over one atom a nm² of each of its foreign elements, even if only in whole ligands, so a solid may be favoured within a window too. Of several, the one that gains most for each of its atoms is named, though another may be more stable. Wherever growth passed those tests as self-limited, up to five cycles were also run with the precursor's dose 100 times as long, and likewise with that of any co-reactant with Al or Zn. The precursor's part of a deposit is its metal, and that co-reactant's is all the rest. Unless that part was then under 4.5 atoms a nm², or under 7.5 times the usual growth, whole runs followed with the dose 10 and 100 times as long, and one that swings gives its mean. A rise from one length to the next is steep if each usual dose's length adds over 0.15 atoms a nm², and over a quarter of the usual growth. Growth doesn't count as self-limited where that part passes 45 atoms a nm² (80 for the precursor on a metal, with a co-reactant of Si or B, or with one of Al or Zn where the precursor alone deposits under 0.15) with or after a steep rise, even if it then levels off. Where the hundredfold dose gave under 45, but over 13.5 and over 22.5 times the usual growth, a dose 1,000 times as long was run too, which counts only if its own rise is steep. All those runs start from the clean face, which a longer dose can poison sooner, so a rise can be missed. The amounts are given up to 400 °C, and not for the further runs. All four functionals put every checked deposition from a halide, a carbonyl or RuO4 too far uphill, by about half of its enthalpy's mean size, so a lack of growth, or etching, may be false even where they agree.", "doubt": "The precursor's carbon has no sink in the model's main runs, so any that stays shuts the face, and limits the growth by assumption. A lack of deposition by the precursor alone, or a window's upper end, is therefore no sign that it's stable. In the other limit, if its carbon can also become graphite with no barrier, which may be too easy, the precursor alone first goes on depositing at 250 °C in rev-vdW-DF2. Only bare C atoms and chains become graphite, so any other fragments can jam the face, and delay that by over 100 K. Near or below the simulated amounts of O*, DFT's layers rebuild the face or react, so their saturation is unsure, and a real face may go on reacting.", "rev-vdW-DF2": {"outcomes": {"50 to 300 °C": "no growth of Mo, with solid C favoured", "325 to 400 °C": "self-limited growth, with solid MoC favoured", "425 °C": "self-limited growth, with solid Mo2C favoured", "450 to 650 °C": "self-limited growth"}, "°C": [100, 150, 200, 250, 300, 350, 400], "Mo in a cycle": [0, 0, 0, 0, 0.069, 0.46, 1.8], "Mo from the precursor alone, with no sink for its carbon": [0, 0, 0.027, 0, 0, 0, 0], "Mo from the precursor alone, if its residues can form solids, and its carbon graphite, with no barrier": [0, 0, 0.021, 0.62, 7.1, 100, 1000], "still_changing_in_the_last_cycle": "200 °C", "C left in broken ligands by its first dose": [0, 0.014, 0.25, 3.3, 14, 14, 13], "at_300_°C_where_the_cycles_give_no_growth": {"left_on_each_nm2": {"O*": 14, "C2*": 6.7, "C*": 0.71}, "most_limiting_step": "C2* + O* → CCO*, in the dose and purge of H2O. Its barrier on the bare face is 2.70 eV. Made ten times faster both ways, it raises the growth a few cycles later from 0.069 to 0.23, the most of 28 tried that pile up no residue. Over the last 20 of 200 more cycles the mean growth is 0.23 with that haste, and 0.069 without."}}, "r²SCAN+rVV10": {"outcomes": {"50 to 300 °C": "no growth of Mo, with solid C favoured", "325 °C": "no growth of Mo, with solid MoC favoured", "350 to 425 °C": "self-limited growth, with solid MoC favoured", "450 °C": "self-limited growth, with solid Mo2C favoured", "475 to 650 °C": "self-limited growth"}, "°C": [100, 150, 200, 250, 300, 350, 400], "Mo in a cycle": [0, 0, 0.013, 0, 0.021, 0.22, 0.99], "Mo from the precursor alone, with no sink for its carbon": [0, 0, 0.0055, 0.027, 0, 0, 0], "Mo from the precursor alone, if its residues can form solids, and its carbon graphite, with no barrier": [0, 0, 0.0053, 0.14, 2.5, 32, 400], "C left in broken ligands by its first dose": [0, 0, 0.047, 0.86, 11, 14, 13], "at_325_°C_where_the_cycles_give_no_growth": {"left_on_each_nm2": {"O*": 14, "C2*": 6.8, "C*": 0.48}, "most_limiting_step": "C2* + O* → CCO*, in the dose and purge of H2O. Its barrier on the bare face is 2.87 eV. Made ten times faster both ways, it raises the growth a few cycles later from 0.083 to 0.31, the most of 29 tried that pile up no residue. Over the last 20 of 200 more cycles the mean growth is 0.31 with that haste, and 0.083 without."}}, "optB88-vdW": {"outcomes": {"50 to 300 °C": "no growth of Mo, with solid C favoured", "325 to 350 °C": "self-limited growth, with solid C favoured", "375 to 400 °C": "self-limited growth, with solid MoC favoured", "425 °C": "self-limited growth, with solid Mo2C favoured", "450 to 650 °C": "self-limited growth"}, "°C": [100, 150, 200, 250, 300, 350, 400], "Mo in a cycle": [0, 0.008, 0, 0.0061, 0.063, 0.39, 1.7], "Mo from the precursor alone, with no sink for its carbon": [0, 0, 0.0061, 0, 0, 0, 0], "Mo from the precursor alone, if its residues can form solids, and its carbon graphite, with no barrier": [0, 0, 0.14, 3.4, 30, 79, 420], "still_changing_in_the_last_cycle": "175 °C", "earlier_cycles_that_did_grow_where_the_last_doesn't,_if_ten_or_more": {"200 °C": 10}, "C left in broken ligands by its first dose": [0, 0.023, 0.58, 13, 14, 14, 13], "at_300_°C_where_the_cycles_give_no_growth": {"left_on_each_nm2": {"O*": 14, "C2*": 6.7, "C*": 0.73}, "most_limiting_step": "H2O* + O* → 2 OH*, in the dose and purge of H2O. Its barrier on the bare face is 0.25 eV. Made ten times faster both ways, it raises the growth a few cycles later from 0.063 to 0.19, the most of 26 tried that pile up no residue. Over the last 20 of 200 more cycles the mean growth is 0.19 with that haste, and 0.063 without."}}, "RPBE": {"outcomes": {"50 °C": "no growth of Mo, with solid Mo2C favoured", "75 to 225 °C": "no growth of Mo, with solid C favoured", "250 °C": "no growth of Mo, with solid C favoured; the precursor by itself deposits more if its residues can form Mo2C", "275 to 300 °C": "no growth of Mo, with solid C favoured; the precursor by itself deposits more if its residues can form MoC", "325 to 375 °C": "no growth of Mo, with solid C favoured", "400 to 450 °C": "self-limited growth, with solid C favoured", "475 to 525 °C": "self-limited growth, with solid Mo2C favoured", "550 to 650 °C": "self-limited growth"}, "°C": [100, 150, 200, 250, 300, 350, 400], "Mo in a cycle": [0.0083, 0.01, 0, 0, 0.0096, 0.04, 0.17], "Mo from the precursor alone, with no sink for its carbon": [0, 0.011, 0.01, 0, 0, 0, 0], "the same if its residues can form solids": [0, 0.018, 0.018, 0.36, 1.2, 0, 0.0056], "Mo from the precursor alone, if its residues can form solids, and its carbon graphite, with no barrier": [0, 0.35, 10, 170, 1000, 7200, 26000], "still_changing_in_the_last_cycle": "125 °C", "earlier_cycles_that_did_grow_where_the_last_doesn't,_if_ten_or_more": {"150 °C": 11, "175 °C": 12, "200 °C": 14}, "C left in broken ligands by its first dose": [0, 0.94, 12, 14, 14, 14, 14], "at_375_°C_where_the_cycles_give_no_growth": {"left_on_each_nm2": {"O*": 14, "C2*": 6.7, "C*": 0.67}, "most_limiting_step": "(Cp)* + H* → CpH*, in the dose and purge of MoHCp(CO)3. Its barrier on the bare face is 0.95 eV. Made ten times faster both ways, it raises the growth a few cycles later from 0.081 to 0.25, the most of 33 tried that pile up no residue. Over the last 20 of 200 more cycles the mean growth is 0.25 with that haste, and 0.081 without."}}, "rev-vdW-DF2, if every adsorbate crowds every other": {"50 to 300 °C": "no growth of Mo, with solid C favoured", "325 to 650 °C": "no growth of Mo, with solid MoO2 favoured"}}, "one_simulated_cycle": {"about": "Cycle 7 of rev-vdW-DF2's simulation at 375 °C, on each nm². Only the largest amounts are given.", "doses": [{"dose": "MoHCp(CO)3", "gases_given_off_less_taken_up": {"CO(g)": 3.0, "H2(g)": 2.1, "MoHCp(CO)3(g)": -0.99, "CpH(g)": 0.28}, "left_after_its_purge": {"O*": 14, "C2*": 6.7, "C*": 0.77}}, {"dose": "H2O", "gases_given_off_less_taken_up": {"H2(g)": 3.7, "H2O(g)": -3.7, "CO(g)": 3.4, "CO2(g)": 0.12}, "left_after_its_purge": {"O*": 14, "C2*": 4.7, "C*": 1.4}}]}, "simulated_window_up_to_400_°C": {"rev-vdW-DF2": "none", "r²SCAN+rVV10": "none", "optB88-vdW": "none", "RPBE": "none", "agreement": "No functional has one.", "rev-vdW-DF2, if every adsorbate crowds every other": "none", "self-limited growth, without the window's other conditions": {"rev-vdW-DF2": "325 to 400 °C", "r²SCAN+rVV10": "350 to 400 °C", "optB88-vdW": "325 to 400 °C", "RPBE": "400 °C"}}}